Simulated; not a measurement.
{"formula": "Rb2Ce2Fe4O9", "space_group": "Cmmm", "property": "effective masses", "method": {"name": "r²SCAN+U without spin–orbit coupling or phonons, as the bare bands' conductivity masses, averaged over each edge's carriers at 300 K", "program": "The DFT code and BoltzTraP2 26.3.1"}, "notes": ["A carrier's mass is the harmonic mean over directions.", "The distance to the next band is the least at one k-point, among the states within 0.1 eV of the edge.", "The masses are averaged over magnetic domains.", "The moments are held in their order, which a real crystal may have lost at 300 K. Another order, even of nearly the same energy, can halve or double a heavy mass.", "Values are capped at 50 mₑ. A heavier mass is only rough, and the interpolation's noise can make it far too light.", "These masses can depend strongly on the U, and with the same U two codes differed by a quarter in one of our tests. Real carriers in such a crystal may hop as small polarons, which are left out.", "The remaining notes are on the crystal's structure and ground state.", "In our tests on oxides, the gap in r²SCAN with a U missed measured ones by 0.5 eV on average, and was about as often too wide as too narrow.", "r²SCAN+U can choose the wrong magnetic order, or give one to a crystal that really has none."], "caution": "Some of these results are doubtful; see the notes after them.", "values": {"electron_mass_mₑ": 2.0, "electron_masses_by_direction_mₑ": {"along a": 1.3, "along c": 1.6, "along b": 7.0}, "electron_density_of_states_mass_mₑ": 2.8, "effective_density_of_conduction_states_at_300_K_per_cm3": 1.2e+20, "distance_to_the_next_conduction_band_of_its_spin_eV": 0.37, "hole_mass_mₑ": "over 50", "hole_masses_by_direction_mₑ": {"along a": "over 50", "along b": "over 50", "along c": "over 50"}, "hole_density_of_states_mass_mₑ": 25, "effective_density_of_valence_states_at_300_K_per_cm3": 3.1e+21, "distance_to_the_next_valence_band_of_its_spin_eV": 0.0}, "structure": {"cell": {"a": 7.895, "b": 15.548, "c": 3.955}, "sites": [["Rb", "4g", 0.2442, 0, 0], ["Ce", "4e", 0.25, 0.25, 0], ["Fe", "4j", 0, 0.1405, 0.5], ["Fe", "4j", 0, 0.3793, 0.5], ["O", "2c", 0.5, 0, 0.5], ["O", "4i", 0, 0.1523, 0], ["O", "4i", 0, 0.346, 0], ["O", "8q", 0.2524, 0.1536, 0.5]], "relaxed_in": "r²SCAN+U (U = 1 eV on Ce and 2.5 eV on Fe)", "starting_structure": "a calculated one from the Alexandria database"}, "ground_state": {"method": "r²SCAN+U", "program": "dft", "energy_above_hull_meV_per_atom": 58, "magnetic_order": "antiferromagnetic"}, "notes_on_the_results": {"notes": ["Holes: 58 mₑ along a, 85 along b and 130 along c, with a harmonic mean of 82. Their density-of-states mass, with all bands and valleys, is 24.6 mₑ. At the edge's own wavevector, the next band of its spin lies 0.03 eV lower. Among the states within 0.1 eV of the edge, that vertical distance falls to zero.", "The gap of these bands, 0.25 eV, is well under HSE06's, 1.32, but HSE06 can overstate the gaps of such compounds, so either may be the nearer.", "The real crystal may be a metal, without these band edges.", "The conduction band may be cerium's 4f, which r²SCAN misplaces.", "The magnetic cell is twice as large as the crystal's primitive cell. That folds the bands, so the next band can be the same one, brought from another wavevector.", "The remaining notes are on the crystal's structure and ground state.", "One structure of this formula that might lie lower, Rb₂Ce₂Fe₄O₉ (from the Materials Project, a second form in space group Cmmm, with 17 atoms in its primitive cell), went uncalculated, so the energy above the hull may be too low.", "The lowest calculated mixture of competing phases rests on the fitted energy of Fe, with which that metal's compounds are usually off by 0.1 eV for each of its atoms, and seldom by over 0.3. Alloys and other metal-rich compounds of Fe are left out in r²SCAN+U, and one of them might lower the mixture.", "An order of the f orbitals shifts atoms by up to 0.02 Å, which is averaged out in the structure that is given."], "on_the_method": {"known_error": "We have no test on magnets or on bands as narrow as its holes', whose masses depend strongly on the functional and the U, and whose real carriers often hop as small polarons."}}, "run_times": {"this_property": ["r²SCAN+U single point with band energies, 6 runs (34 atoms, 96 k-points, spin-polarised): from 5.5 min (bands at 1 k-point) to 13 min (bands at 320 k-points) on 16 vCPUs (AMD EPYC), summing to 58 min.", "BoltzTraP2, band interpolation and Boltzmann transport (34 atoms, 8 bands, 300 irreducible k-points): 4 s on 4 vCPUs (AMD EPYC).", "Together these used 15 vCPU-hours."]}}